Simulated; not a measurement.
{"material": "Pm-3m Ti₃InN(100) on C2/m Ni₃Sn₄(001)", "family": "joints between two conductors", "design": {"substrate": "Ni3Sn4", "film": "Ti3InN", "fit": 1}, "method": "One abrupt interface between two stoichiometric slabs in vacuum, at 0 K, with the film strained to the substrate. Indices are on the axes of each space group's standard setting. Each crystal was relaxed beforehand in r²SCAN+rVV10 in VASP. The learned potential PET-MAD ranked its faces and endings, and with D3 chose the arrangement, and but for magnetic metals and some other magnets set the film's thinning and inner displacements and each slab's far face, which DFT holds as they are. r²SCAN+rVV10 in our DFT code (PAW, 480 eV, dipole correction) relaxed up to 6 Å on each side of the interface, and the same atoms of each slab alone, for up to three pairs of endings. The values are those of the pair with the highest work of separation less the cost of its two cuts, which is the potential's less what the bare slabs gain in DFT.", "check_against_measurements": {"summary": "The works were compared with published values for 30 pairs. The 6 pairs of solid elements, whose values rest on estimated surface energies, were 0.27 J/m² off (root mean square), but the 24 of a metal on a carbide, nitride or boride, mostly measured as liquid drops and then raised by 28% (the median by which the solid metals' calculated surface energies exceed their liquids' measured surface tensions), were 1.3 J/m² too high on average, and their differences hardly beat predicting none (1.15 against 1.26 J/m²). The work functions of 41 faces, nearly all of elements, were 0.31 eV off, and 0.11 eV too low on average. Works between other compounds, and the distance, are unchecked. About a fifth of the library was added after this comparison: most of its magnets, ordered alloys and semimetals, every crystal of over 24 atoms, and those with Pr, Nd or a noble gas.", "properties": {"work of separation": {"bar": "missed, with an error in a change of 1.18 J/m², against a bar of 0.45 and 1.44 for predicting no change", "least_change_taken_as_resolved": "1.45 J/m²"}, "contact potential": {"bar": "missed, with an error in a change of 0.41 eV, against a bar of 0.30 and 0.82 for predicting no change", "least_change_taken_as_resolved": "0.45 eV"}}}, "warnings": ["Nothing tests how far the two crystals would react in time, or whether this interface could be grown. Other faces, endings or oxygen contents can give very different values."], "substrate": {"formula": "Ni3Sn4", "space_group": "C2/m", "lattice_lengths_A": [12.135, 4.041, 5.201], "face": "(001)", "cells_in_the_ending": 1, "outer_planes_before_relaxing": "NiSn, Sn at 0.7 Å, Ni at 1.7 Å, Sn at 2.6 Å", "on_the_relaxed_bare_face": "each element's outermost atom lies at a depth of 0.0 Å for Sn and 0.1 Å for Ni", "bare_work_function_eV": 4.41}, "film": {"formula": "Ti3InN", "space_group": "Pm-3m", "lattice_lengths_A": [4.179, 4.179, 4.179], "face": "(100)", "cells_in_the_ending": 1, "outer_planes_before_relaxing": "Ti₂N, TiIn at 2.1 Å", "on_the_relaxed_bare_face": "each element's outermost atom lies at a depth of 0.0 Å for N, 0.2 Å for Ti and 2.3 Å for In", "note": "The lattice lengths are the unstrained crystal's, and the bare levels the strained film's.", "bare_work_function_eV": 3.58}, "fit": "3 cells of Ti₃InN(100) on 2 of Ni₃Sn₄(001), with [010] along [010], in 49.0 Å² and 87 atoms; the film is strained by −3.2% and −3.3% in the plane and +4.3% along its normal", "values": {"work_of_separation_J_per_m2": 3.12, "shortest_distance_across_A": 2.01, "contact_potential_eV": -0.83}, "standard_errors": {}, "definitions": {"work_of_separation_J_per_m2": "The energy to part the interface into two relaxed slabs, with the film still strained.", "shortest_distance_across_A": "The shortest distance between an atom of the substrate and one of the film.", "contact_potential_eV": "The film's work function less the substrate's, on the bare faces that join."}, "search": ["the learned potential PET-MAD, with D3's dispersion, relaxed 32 placings of 2 pairs of endings, and has a work of separation of 3.57 J/m² for this one", "Ni₃Sn₄ ends, before relaxing and in one cell of its face, in NiSn, Sn at 0.7 Å, Ni at 1.7 Å, Sn at 2.6 Å", "Ti₃InN ends, before relaxing and in one cell of its face, in Ti₂N, TiIn at 2.1 Å"], "other_endings": ["in the same DFT with Ti₃InN ending in TiIn, Ti₂N at 2.1 Å, which ranks 0.48 J/m² behind: contact potential −0.02 eV and work of separation 2.61 J/m², with a bare work function of 4.40 eV for Ti₃InN and Ti–Ni nearest across (its joined cell's furthest atom, of Sn, moved 0.23 Å)"], "bonding": "shortest distance across 2.01 Å (N–Ni, the film's atom first); contacts within 1.17 times their covalent radii and 0.7 Å of both atoms' shortest: N–Ni 2.0 per nm² at 2.01 Å, Ti–Ni 12.2 per nm² at 2.56–2.71 Å, Ti–Sn 30.6 per nm² at 2.82–3.20 Å", "structure": {"cell_A": [[4.041, 0.0, 0.0], [0.0, 12.135, 0.0], [0.0, 0.0, 40.32]], "symbols": "Ni Sn Sn Ni Sn Sn Ni Ni Sn Sn Ni Sn Sn Ni Ni Sn Sn Ni Sn Sn Ni Ni Sn Sn Ni Sn Sn Ni Ni Sn Sn Ni Sn Sn Ni Ni Sn Sn Ni Sn Sn Ni Ti In Ti Ti N Ti In Ti Ti N Ti In Ti Ti N Ti In Ti Ti N Ti In Ti Ti N Ti In Ti Ti N Ti In Ti Ti N Ti In Ti Ti N Ti In Ti Ti N", "substrate_atoms": 42, "positions_from_the_learned_potential_A": [[4.04, 0.56, 7.19], [2.02, 2.15, 7.11], [4.04, 5.04, 7.57], [4.04, 2.74, 8.61], [0.0, 0.36, 9.64], [2.02, 3.19, 10.16], [0.0, 4.87, 10.33], [2.02, 5.28, 11.96], [2.02, 0.92, 12.08], [0.0, 3.71, 12.71], [0.0, 1.36, 13.65], [2.02, 5.09, 14.59], [2.02, 1.81, 15.22], [0.0, 3.52, 15.34], [2.02, 3.91, 16.99], [4.04, 5.61, 17.07], [0.0, 2.35, 17.67], [0.0, 12.13, 18.55], [2.02, 3.73, 19.59], [2.02, 0.51, 19.89], [0.0, 2.17, 20.37], [2.02, 6.63, 7.19], [4.04, 8.22, 7.11], [2.02, 11.11, 7.57], [2.02, 8.8, 8.61], [2.02, 6.43, 9.64], [4.04, 9.26, 10.16], [2.02, 10.94, 10.33], [4.04, 11.34, 11.96], [0.0, 6.98, 12.08], [2.02, 9.78, 12.71], [2.02, 7.43, 13.65], [0.0, 11.15, 14.59], [4.04, 7.88, 15.22], [2.02, 9.58, 15.34], [0.0, 9.94, 17.07], [2.02, 11.64, 17.01], [2.02, 8.44, 17.75], [2.02, 6.08, 18.64], [4.04, 9.91, 19.83], [0.0, 6.42, 20.11], [2.02, 8.23, 20.35], [2.02, 0.13, 32.97], [4.04, 2.15, 33.21], [4.04, 0.12, 30.97], [2.02, 2.15, 30.96], [2.02, 0.13, 30.86], [2.02, 0.13, 28.76], [0.0, 2.15, 28.76], [4.04, 0.12, 26.61], [2.02, 2.15, 26.62], [2.02, 0.13, 26.62], [2.02, 0.13, 24.5], [0.0, 2.15, 24.43], [4.04, 0.09, 22.03], [2.02, 2.17, 22.19], [2.02, 0.11, 22.44], [2.02, 8.22, 32.97], [4.04, 10.24, 33.21], [4.04, 8.21, 30.97], [2.02, 10.24, 30.96], [2.02, 8.22, 30.86], [2.02, 8.22, 28.76], [0.0, 10.24, 28.76], [4.04, 8.22, 26.6], [2.02, 10.24, 26.61], [2.02, 8.22, 26.62], [2.02, 8.23, 24.5], [0.0, 10.25, 24.41], [4.04, 8.28, 22.23], [2.02, 10.24, 22.09], [2.02, 8.22, 22.38], [2.02, 4.17, 32.97], [4.04, 6.19, 33.21], [4.04, 4.17, 30.97], [2.02, 6.19, 30.96], [2.02, 4.17, 30.86], [2.02, 4.17, 28.76], [0.0, 6.19, 28.76], [4.03, 4.17, 26.61], [2.02, 6.2, 26.61], [2.01, 4.18, 26.62], [2.02, 4.16, 24.5], [0.0, 6.2, 24.42], [0.0, 4.13, 22.06], [2.03, 6.18, 22.13], [2.02, 4.19, 22.46]], "relaxed_positions_A": [[4.04, 0.56, 7.19], [2.02, 2.15, 7.11], [4.04, 5.04, 7.57], [4.04, 2.74, 8.61], [0.0, 0.36, 9.64], [2.02, 3.19, 10.16], [0.0, 4.87, 10.33], [2.02, 5.28, 11.96], [2.02, 0.92, 12.08], [0.0, 3.71, 12.71], [0.0, 1.36, 13.65], [2.02, 5.09, 14.59], [2.02, 1.81, 15.22], [0.0, 3.52, 15.34], [2.02, 3.94, 17.0], [4.04, 5.63, 17.09], [0.0, 2.37, 17.68], [0.0, 12.14, 18.51], [2.02, 3.69, 19.62], [2.02, 0.4, 19.9], [0.0, 2.14, 20.4], [2.02, 6.63, 7.19], [4.04, 8.22, 7.11], [2.02, 11.11, 7.57], [2.02, 8.8, 8.61], [2.02, 6.43, 9.64], [4.04, 9.26, 10.16], [2.02, 10.94, 10.33], [4.04, 11.34, 11.96], [0.0, 6.98, 12.08], [2.02, 9.78, 12.71], [2.02, 7.43, 13.65], [0.0, 11.15, 14.59], [4.04, 7.88, 15.22], [2.02, 9.58, 15.34], [-0.0, 9.95, 17.06], [2.02, 11.66, 16.98], [2.02, 8.46, 17.79], [2.02, 6.07, 18.7], [4.04, 9.91, 19.83], [0.0, 6.37, 20.18], [2.02, 8.2, 20.38], [2.02, 0.14, 33.04], [4.04, 2.16, 33.28], [4.03, 0.14, 31.04], [2.02, 2.16, 31.03], [2.01, 0.14, 30.93], [2.02, 0.14, 28.83], [-0.0, 2.16, 28.83], [4.04, 0.14, 26.66], [2.02, 2.17, 26.66], [2.02, 0.14, 26.7], [2.02, 0.16, 24.55], [0.0, 2.16, 24.47], [4.04, 0.06, 21.96], [2.02, 2.14, 22.21], [2.02, 0.12, 22.6], [2.02, 8.23, 33.04], [4.04, 10.25, 33.28], [4.03, 8.23, 31.04], [2.02, 10.25, 31.03], [2.01, 8.23, 30.93], [2.02, 8.23, 28.83], [-0.0, 10.25, 28.83], [4.04, 8.22, 26.64], [2.02, 10.25, 26.65], [2.02, 8.23, 26.68], [2.02, 8.24, 24.51], [0.0, 10.27, 24.46], [4.04, 8.34, 22.24], [2.02, 10.29, 22.08], [2.02, 8.23, 22.39], [2.02, 4.18, 33.04], [4.04, 6.2, 33.28], [4.03, 4.18, 31.04], [2.02, 6.2, 31.03], [2.01, 4.18, 30.93], [2.02, 4.18, 28.83], [-0.0, 6.21, 28.83], [4.04, 4.19, 26.65], [2.02, 6.21, 26.64], [2.02, 4.19, 26.68], [2.02, 4.18, 24.51], [0.0, 6.21, 24.44], [0.0, 4.09, 22.07], [2.02, 6.17, 22.13], [2.02, 4.16, 22.48]], "largest_force_eV_per_A": 0.049}, "run_times": ["structure search with the learned potential PET-MAD and D3 (87 atoms): 128 s on 16 vCPUs (AMD EPYC).", "r²SCAN+rVV10 relaxation of a slab in our DFT code, 5 runs (42 to 87 atoms): 53 to 727 s each on 16 vCPUs (Intel Xeon).", "r²SCAN+rVV10 single point of a slab in our DFT code, 5 runs (42 to 87 atoms): 63 to 554 s each on 16 vCPUs (Intel Xeon)."]}